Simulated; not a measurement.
{"formula": "CuAlSe2", "space_group": "I-42d", "property": "point defect", "of": {"defect": "Se vacancy"}, "method": {"name": "HSE06 supercell at one k-point, with the atoms held where r²SCAN left them after a search in PBEsol, and corrected for its size", "program": "VASP 6.6.1, with our DFT code for the band gap and the permittivities, and pydefect 0.10.1 for the correction", "known_error": "Seven anion vacancies' levels were 0.5 eV from measured ones on average."}, "notes": ["Charges from +2 to −4 were calculated, in a supercell of 48 atoms whose images lie 10.4 Å apart. There, at one k-point, VASP relaxed 21 defect structures with PBEsol, and then, with r²SCAN, the best at each charge that the defect held. A relaxation stops, often at its first step in the second functional, once it is predicted to gain under 4 meV more in the first or 8 meV in the second, and that gain is counted. One that runs out of steps may have up to 50 meV left. The size correction (after Kumagai and Oba) uses a static permittivity of 8.8 to 9.0 by axis.", "Only the nearest neighbours are listed, so longer bonds may be left out.", "The remaining notes are on the crystal's structure and ground state.", "r²SCAN puts Cu's and Ag's filled d levels too high, so such a compound's gap is typically 0.6 to 1.1 eV too narrow, and can close."], "caution": "Some of these results are doubtful; see the notes after them.", "values": {"host_band_gap_eV": 2.28, "stable_charges": [2, 0, -1, -2], "transition_levels": [{"charges": "+2/0", "above_valence_band_eV": 0.52, "below_conduction_band_eV": 1.76}, {"charges": "0/-1", "above_valence_band_eV": 1.55, "below_conduction_band_eV": 0.73}, {"charges": "-1/-2", "above_valence_band_eV": 2.13, "below_conduction_band_eV": 0.15}]}, "structure": {"cell": {"a": 5.595, "c": 11.046}, "sites": [["Cu", "4a", 0, 0, 0], ["Al", "4b", 0, 0, 0.5], ["Se", "8d", 0.2526, 0.25, 0.125]], "relaxed_in": "r²SCAN", "starting_structure": "a measured one from the Crystallography Open Database"}, "ground_state": {"method": "r²SCAN", "program": "our DFT code", "energy_above_hull_meV_per_atom": 0, "magnetic_order": "none"}, "notes_on_the_results": {"notes": ["VASP then ran HSE06 on five of the defect's structures and on the perfect cell, with the atoms held. Those are the states that were stable in r²SCAN or might become so, and the hybrid hasn't tested any other charge. The valence-band top is the perfect cell's highest level, moved by r²SCAN's step from its k-point to the true top, and the gap of 2.3 eV is HSE06's by our DFT code.", "As the Fermi level rises through the gap, the defect's charge goes from +2 to 0, then −1, then −2. (+2/0) lies 0.52 eV above the valence-band top and 1.76 eV below the conduction-band bottom. It takes more than one electron at once (negative U), and there the charge +1 lies 0.82 eV higher. (0/−1) lies 1.55 eV above the valence-band top and 0.73 eV below the conduction-band bottom. (−1/−2) lies 2.13 eV above the valence-band top and 0.15 eV below the conduction-band bottom.", "Counting from the valence-band top, the study from r²SCAN's energies, in the same gap, has (+2/0) at 0.47 eV; (0/−1) at 1.59 eV; (−1/−2) at 2.12 eV.", "At a charge of +2, one Al atom nearby moves 1.1 Å away from the site, and then has 3 Se at 2.33 to 2.37 Å and 1 Cu at 2.76 Å, while one other Al atom moves 1.1 Å away from the site. At a charge of 0, one Cu atom nearby moves 1.0 Å towards the site, and then has 1 Cu at 2.45 Å, 3 Se at 2.70 to 2.84 Å and 2 Al at 2.74 to 2.82 Å, while one other Cu atom moves 1.0 Å towards the site. At a charge of −1, with one unpaired electron and 72% of the atoms' spin on two Al, two Cu and two Se, one Cu atom nearby moves 1.2 Å towards the site, and then has 1 Cu at 2.40 Å, 2 Al at 2.53 to 2.80 Å and 2 Se at 2.68 to 2.79 Å, while one other Cu atom moves 1.2 Å towards the site. At a charge of −2, one Cu atom nearby moves 1.7 Å towards the site, and then has 2 Al at 2.31 to 2.47 Å and 1 Cu at 2.42 Å, while one other Cu atom moves 1.1 Å.", "So near the conduction-band bottom, and at so high a charge, (−1/−2) may not lie in the gap at all, given the error of the correction for the cell's size."]}, "run_times": {"this_property": ["Our DFT code, r²SCAN single point (8 atoms, 75 k-points): 9 s on 4 vCPUs (Intel Xeon).", "Our DFT code, HSE06 single point with band energies (8 atoms, 75 k-points, bands at 1 k-point): 74 s on 16 vCPUs (Intel Xeon).", "Our DFT code, r²SCAN single point with band energies (8 atoms, 147 k-points, bands at 4 k-points): 14 s on 4 vCPUs (Intel Xeon).", "Our DFT code, r²SCAN DFPT Γ-point phonons, permittivity and Born charges with their ground state (8 atoms, 5×5×5 k-mesh, 6×6×6 k-mesh for the field's response in a reduced basis): 4.8 min on 16 vCPUs (Intel Xeon).", "pydefect, finite-size charge corrections, 27 runs: 2 to 3 s each on 4 vCPUs, summing to 56 s.", "Its runs, timed or not, include those on the perfect crystal, and the semilocal search for the defect's structures."]}}